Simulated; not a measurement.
{"formula": "Cd3ZnTe4", "space_group": "P-43m", "property": "point defect", "of": {"defect": "Zn vacancy"}, "method": {"name": "HSE06 supercell at one k-point, with the atoms relaxed from where r²SCAN+rVV10 left them after a search in PBEsol, and corrected for its size", "program": "VASP 6.6.1, with our DFT code for the band gap and the permittivities, and pydefect 0.10.1 for the correction", "known_error": "This sort of defect wasn't checked systematically, but donors' levels deeper than 0.1 eV were 0.3 eV from measured ones on average, and anion vacancies' 0.5 eV; it binds localised holes less deeply than our study in r²SCAN, by up to 2 eV in the widest gaps; those tests had no relaxation in the hybrid."}, "notes": ["Charges from +4 to −2 were calculated, in a supercell of 48 atoms whose images lie 11.1 Å apart. There, at one mean-value k-point, away from Γ, VASP relaxed 25 defect structures with PBEsol, and then, with r²SCAN+rVV10, the best at each charge that the defect held. A relaxation stops, often at its first step in the second functional, once it is predicted to gain under 4 meV more in the first or 8 meV in the second, and that gain is counted. One that runs out of steps may have up to 50 meV left. The size correction (after Kumagai and Oba) uses a static permittivity of 10.5.", "The remaining notes are on the crystal's structure and ground state.", "The gap in r²SCAN+rVV10 is typically 20 to 30% too narrow, by our tests.", "With spin–orbit coupling a gap in r²SCAN+rVV10 is usually too narrow, so it needn't be nearer the real one than the gap without."], "caution": "Some of these results are doubtful; see the notes after them.", "structure": {"cell": {"a": 6.406}, "sites": [["Cd", "3c", 0, 0.5, 0.5], ["Zn", "1a", 0, 0, 0], ["Te", "4e", 0.2393, 0.2393, 0.2393]], "relaxed_in": "r²SCAN+rVV10", "starting_structure": "an ordered model of a disordered alloy, made by putting other elements into a structure from the Materials Project or the Crystallography Open Database and relaxing it with the learned potential PET-OMat"}, "values": {"host_band_gap_eV": 1.71, "stable_charges": [2, 0, -2], "further_charges_may_be_stable": true, "transition_levels": [{"charges": "+2/0", "above_valence_band_eV": 0.25, "below_conduction_band_eV": 1.46}, {"charges": "0/-2", "above_valence_band_eV": 0.45, "below_conduction_band_eV": 1.26}]}, "ground_state": {"method": "r²SCAN+rVV10", "program": "our DFT code", "energy_above_hull_meV_per_atom": 8, "magnetic_order": "none"}, "notes_on_the_results": {"notes": ["VASP then relaxed the perfect cell and eight of the defect's structures in HSE06, on the same lattice but without dispersion forces. The perfect cell's atoms moved by up to 0.01 Å, which gained 0.01 eV, and the defect's structures were given the same moves beforehand. The valence-band top is the perfect cell's highest level, moved by r²SCAN's step from its k-point to the true top, and the gap of 1.7 eV is HSE06's by our DFT code. These values leave out spin–orbit coupling, which narrows the ground state's gap by 0.26 eV.", "With r²SCAN+rVV10, VASP also ran the states that are stable or nearly so in a larger supercell, of 96 atoms whose images lie 15.7 Å apart, but at a charge of −1, a carrier that was held in the first cell didn't stay localised there. So they all keep the first cell's energies, of which that state's is less sure than usual.", "As the Fermi level rises through the gap, the defect's charge goes from +2 to 0, then −2. (+2/0) lies 0.25 eV above the valence-band top and 1.46 eV below the conduction-band bottom. It takes more than one electron at once (negative U), and there the charge +1 lies 0.34 eV higher. (0/−2) lies 0.45 eV above the valence-band top and 1.26 eV below the conduction-band bottom. It takes more than one electron at once, but there the charge −1 lies 0.01 eV higher, so near that a negative U isn't shown.", "Counting from the valence-band top, the study from r²SCAN+rVV10's energies, in the same gap, has (+2/−1) unsettled at 0.08 eV; (−1/−2) at 0.55 eV. That study's energy at a charge of −1 isn't plain r²SCAN's, whose self-interaction tends to spread a carrier. The trapped hole's energy is taken from its orbital, as calculated in the same structure without that carrier. Not all of that study's levels are settled.", "At a charge of −2, its 4 nearest Te (at first 2.66 Å away) move about 0.15 Å inwards. At a charge of 0, its 4 nearest Te (at first 2.66 Å away) move by 0.1 to 0.6 Å inwards, and two Te have formed a bond of 2.79 Å. At a charge of +2, one Te atom nearby moves 3.3 Å, into the empty site, and then has 3 Te at 2.91 Å.", "At a charge of +4 it can rearrange, but the best such structure that was found misses being stable by 0.74 eV where it comes nearest: one Te atom nearby moves 2.6 Å, into the empty site, and then has 3 Te at 2.77 Å.", "The defect's own relaxation in HSE06 gained 0.06 eV at +4, 0.05 eV at +3, 0.05 eV at +2, 0.03 eV at +1, 0.02 eV at 0, 0.02 eV at −1 and 0.00 eV at −2. With self-interaction taken out, the study in r²SCAN traps a hole 0.55 eV from the valence-band top, at a charge of −1. Methods can differ by half an eV or more on such a carrier, even on one structure.", "The following capture's numbers are only for information, and aren't settled, since one of its two states isn't counted as stable. At a charge of +2 the defect can capture an electron from the conduction-band bottom, which frees 1.12 eV. The atoms then rearrange, by 43.9 amu^½ Å in mass-weighted distance, and give 1.22 eV to phonons, which is more than that, so it gives off no light. An atom moves by 1.5 Å or more, so that distance is too long if a like site lies nearer. By the forces that set off that motion, the phonons' mean energy is 9 meV, and so the Huang–Rhys factor is 132. The two states' parabolas cross 0.00 eV up, which is the classical barrier to capture without light. Any error in HSE06's gap passes into these energies. This capture is at the level (+2/+1), 0.59 eV above the valence-band top and 1.12 eV below the conduction-band bottom. That isn't among the levels above, since the state at a charge of +1 misses being stable by 0.34 eV where it comes nearest. In that state, with one unpaired electron and 68% of the atoms' spin on two Te, its 4 nearest Te (at first 2.66 Å away) move by 0.1 to 0.6 Å inwards, and two Te have formed a bond of 2.79 Å.", "At a charge of 0 or above, the vacancy's holes can bond the anions around it in many ways. So further starting structures brought those anions together, or moved one towards the empty site. The most promising new structures, if any, were also relaxed in r²SCAN+rVV10, and count where it finds them clearly lower. A still lower one isn't ruled out. That near the valence-band top, and at so high a charge, (+2/0) may not lie in the gap at all, given the error of the correction for the cell's size.", "At a charge of +2 it has in effect become Te on Zn's site beside a vacancy of Te. No barrier to that change was calculated, so a plain vacancy may persist, with other levels. Only the nearest neighbours are listed, so longer bonds may be left out."]}, "run_times": {"this_property": ["Our DFT code, r²SCAN single point, 2 runs (8 atoms): 6 s (32 k-points) and 8 s (128 k-points) on 4 vCPUs (AMD EPYC).", "Our DFT code, r²SCAN single point with band energies, 3 runs (8 atoms): from 8 s (32 k-points, bands at 19 k-points) to 10 s (5×5×5 k-mesh, bands at 4 k-points) on 4 vCPUs (AMD EPYC), summing to 26 s.", "Our DFT code, HSE06 single point with band energies (8 atoms, 54 k-points, bands at 1 k-point): 37 s on 16 vCPUs (AMD EPYC).", "Our DFT code, r²SCAN DFPT Γ-point phonons, permittivity and Born charges with their ground state (8 atoms, 5×5×5 k-mesh, 7×7×7 k-mesh for the density and further k-points of its own for the field's response): 77 s on 16 vCPUs (AMD EPYC).", "pydefect, finite-size charge corrections, 51 runs: 2 to 3 s each on 4 vCPUs, summing to 1.7 min.", "Its runs, timed or not, include those on the perfect crystal, and the semilocal search for the defect's structures."]}}